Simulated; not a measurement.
{"subject": "a clean grain boundary", "material": "Ta (bcc)", "boundary": "Σ35 (513)[11-2] symmetric tilt boundary", "method": "Plane-wave PAW DFT in our DFT code, at 0 K, without vibrations or spin–orbit coupling. The cell is a periodic bicrystal of 86 atoms, with two equivalent boundaries about 12 Å apart. r²SCAN relaxed its atoms (to 0.01 eV/Å, from a shaken start in place of the program's test for saddles) and its third vector, with the other two held at r²SCAN's bulk lattice. The boundary's energy is the bicrystal's excess over the perfect crystal, on the same k-points in the plane. The work of separation is the energy to part one boundary into two faces in the same repeat, so it has no plastic work and no larger reconstruction. The faces are as the cut leaves them, and may keep part of the boundary. r²SCAN relaxed the faces on a coarser mesh, and their energy is on the bicrystal's. The values in PBEsol and RPBE are single points on r²SCAN's structures, scaled evenly to each method's own bulk volume. The bicrystal's mesh has 54 k-points, a Gaussian smearing of 0.15 eV is extrapolated to none, and the smooth cutoff's middle is 450 eV in r²SCAN, 450 eV in PBEsol and 450 eV in RPBE. The search for lower electronic states was on for these energies.", "search": "Potentials only proposed the structures. 4,343 trials, many with annealing, varied the grains' slide and the boundary's number of atoms, in repeats of up to 2 coincidence cells. Most ran on the learned potential NEP89, and the learned potential PET-MAD ranked the best. The first two searches, which were independent, ended on the same energy. r²SCAN relaxed 4 candidates, and this is the lowest that ended soundly, or the simplest within 0.003 J/m² plus 0.7% of it. The cut is the weakest that the potential found among 88 flat and wavy ones, with the two weakest compared in r²SCAN.", "lab_check": "This sort missed its lab check, of clean boundaries in metals. The median of three of our higher-energy boundaries stood for a polycrystal. The energies were measured hot, and ours are at 0 K. Works of separation are unchecked.", "our_tests": "These are of samples from all our crystals. Of 62 boundaries searched again, about three times as long and from other seeds, 4 fell by 3 to 5% in energy and no other by over 1%. In 30, grains 1.7 times as thick changed the energy by 1.3% on average (at most 6.5%), and the excess volume by 0.03 Å (10% of its mean). Relaxing 13 again, with no symmetry and the program's own tolerances and test for saddles, left 12 within 0.5%, while one grain of the other transformed. On six, VASP's r²SCAN was within 3% of our DFT code's in the work of separation, and in the energy within 4%, or 0.003 J/m² for a twin of 0.02.", "doubts": ["Some of these results are doubtful; see the notes after them."], "geometry": {"relation": "The upper grain is the lower one turned by 180° about the boundary's normal.", "disorientation_deg": 34.0, "lower_grain's_directions": {"x": "[11-2]", "y": "[-5 13 4]"}, "r²SCAN_lattice_constants_A": [3.305, 3.305, 3.305], "in_series": ["symmetric tilt about [11-2], at 122.9° (the tilt angle, which is 0° on (1-10))"]}, "boundary_energy_J_m2": {"r²SCAN": 1.548, "PBEsol": 1.589, "RPBE": 1.427}, "work_of_separation_J_m2": {"r²SCAN": 4.07, "PBEsol": 4.16, "RPBE": 3.47}, "agreement": "The methods agree on the sign of the boundary's energy, and span 10% of r²SCAN's value. The methods agree on the sign of the work of separation, and span 17% of r²SCAN's value.", "r²SCAN_plain_faces": {"about": "r²SCAN relaxed the perfect crystal's slab, 14 Å thick or more and in its smallest repeat, at the flat cut on this plane that the potential found weakest. Where the grains' planes differ, it's the mean of their two slabs. The work to those faces is the work of that cleaving less the boundary's energy.", "work_of_cleaving_the_perfect_crystal_J_m2": 5.63, "work_of_separation_to_those_faces_J_m2": 4.08}, "r²SCAN_form": {"about": "A bond joins atoms within 3.99 Å. An atom is disturbed if its nearest shells, of twelve or more atoms, lie, as a root mean square, over a tenth of the shortest bond from their places in either grain. A hole's radius is the distance from its middle to the nearest nucleus. Counts are for one boundary.", "excess_volume_A3_per_A2": 0.24, "repeat_in_coincidence_cells": 1, "repeat's_area_A2": 64.6, "the_boundary's_plane_is": "no mirror or glide plane", "disturbed_atoms_per_nm2": 38.7, "net_bonds_missing_per_nm2": 6.2, "bonds_cut_in_separation_per_nm2": 55.7, "shortest_distances_A": {"bicrystal": {"Ta–Ta": 2.6}, "bulk": {"Ta–Ta": 2.86}}, "roomiest_hole's_radius_A": {"bicrystal": 2.15, "bulk": 1.85}}, "r²SCAN_sites": {"about": "The 12 most disturbed of the boundary's unlike sites, and then the bulk's.", "columns": ["element", "height_over_the_boundary_A", "in_each_repeat", "bonds", "shortest_bond_A", "mean_bond_A", "voronoi_volume_A3", "bader_charge_e"], "rows": [["Ta", -0.58, 1, 14, 2.66, 3.11, 18.9, 0.04], ["Ta", 1.04, 1, 13, 2.6, 3.05, 18.3, -0.08], ["Ta", -0.97, 1, 12, 2.62, 3.02, 18.2, -0.36], ["Ta", 0.93, 1, 14, 2.7, 3.15, 19.5, -0.06], ["Ta", -0.94, 1, 15, 2.7, 3.18, 19.6, 0.09], ["Ta", 0.12, 1, 12, 2.71, 2.93, 17.3, -0.11], ["Ta", 0.16, 1, 13, 2.69, 3.05, 18.0, -0.17], ["Ta", 1.37, 1, 13, 2.66, 3.07, 18.7, -0.18], ["Ta", 0.18, 1, 13, 2.69, 3.04, 18.3, -0.01], ["Ta", -2.19, 1, 12, 2.7, 2.94, 17.2, -0.3], ["Ta", -2.25, 1, 16, 2.8, 3.26, 20.7, 0.21], ["Ta", 1.38, 1, 16, 2.78, 3.21, 20.1, 0.3], ["Ta", "bulk", null, 14, 2.86, 3.05, 18.0, 0.0]]}, "r²SCAN_other_forms": [{"repeat_in_coincidence_cells": 2, "boundary_energy_J_m2": 1.534, "excess_volume_A3_per_A2": 0.19}, {"repeat_in_coincidence_cells": 1, "boundary_energy_J_m2": 1.55, "excess_volume_A3_per_A2": 0.24}], "r²SCAN_structure": {"about": "The relaxed bicrystal, in Cartesian Å. One boundary lies at z = 12.25, and the other at about 0.", "cell": [[8.095, 0.0, 0.0], [-1.349, 7.982, 0.0], [0.0, 0.0, 24.504]], "atoms": ["Ta 6.64 5.83 0.12", "Ta 7.01 3.11 0.16", "Ta 7.85 0.56 0.18", "Ta 2.34 1.75 0.93", "Ta 1.07 4.55 1.04", "Ta 2.75 6.81 1.37", "Ta 4.20 4.19 1.38", "Ta 5.31 1.62 1.87", "Ta 5.30 7.08 2.28", "Ta -0.02 7.43 2.54", "Ta 6.76 4.57 2.66", "Ta 0.01 2.03 2.73", "Ta 1.40 5.16 3.55", "Ta 2.70 2.64 3.55", "Ta 3.98 0.11 3.86", "Ta 4.08 5.53 4.17", "Ta 5.36 2.99 4.46", "Ta 6.71 0.51 4.71", "Ta 6.72 6.00 5.04", "Ta -0.06 3.45 5.28", "Ta 1.31 0.97 5.44", "Ta 1.34 6.47 5.86", "Ta 2.70 3.93 6.09", "Ta 4.03 1.42 6.36", "Ta 4.03 6.89 6.68", "Ta 5.37 4.39 7.02", "Ta 6.73 1.89 7.24", "Ta 6.71 7.32 7.49", "Ta -0.01 4.80 7.76", "Ta 1.33 2.33 7.97", "Ta 1.31 7.83 8.30", "Ta 2.74 5.29 8.65", "Ta 4.02 2.70 8.83", "Ta 5.28 0.20 9.09", "Ta -0.05 0.77 9.87", "Ta 6.68 3.27 9.98", "Ta 5.33 5.92 10.01", "Ta 0.02 6.22 10.06", "Ta 1.39 3.65 10.42", "Ta 2.61 1.08 11.07", "Ta 4.02 3.71 11.28", "Ta 2.46 6.45 11.31", "Ta 5.76 0.80 11.67", "Ta 0.11 2.15 12.38", "Ta -0.26 4.87 12.41", "Ta -1.10 7.42 12.43", "Ta 4.40 6.23 13.18", "Ta 5.68 3.43 13.29", "Ta 4.00 1.18 13.62", "Ta 2.54 3.79 13.64", "Ta 1.43 6.36 14.12", "Ta 1.44 0.90 14.53", "Ta 6.77 0.55 14.79", "Ta -0.01 3.42 14.92", "Ta 6.73 5.95 14.98", "Ta 5.35 2.82 15.80", "Ta 4.05 5.34 15.80", "Ta 2.76 7.88 16.11", "Ta 2.67 2.45 16.42", "Ta 1.39 5.00 16.71", "Ta 0.04 7.47 16.97", "Ta 0.02 1.98 17.29", "Ta 6.80 4.53 17.53", "Ta 5.43 7.02 17.70", "Ta 5.40 1.51 18.12", "Ta 4.04 4.05 18.34", "Ta 2.71 6.56 18.61", "Ta 2.71 1.09 18.93", "Ta 1.38 3.60 19.27", "Ta 0.02 6.09 19.50", "Ta 0.04 0.66 19.74", "Ta 6.76 3.19 20.01", "Ta 5.42 5.65 20.22", "Ta 5.44 0.15 20.56", "Ta 4.00 2.69 20.90", "Ta 2.73 5.28 21.08", "Ta 1.46 7.78 21.34", "Ta 6.79 7.22 22.12", "Ta 0.07 4.71 22.23", "Ta 1.41 2.07 22.26", "Ta 6.73 1.77 22.31", "Ta 5.36 4.33 22.67", "Ta 4.14 6.90 23.32", "Ta 2.73 4.27 23.53", "Ta 4.28 1.53 23.57", "Ta 0.99 7.18 23.92"]}, "notes_on_the_results": {"doubts": ["The grains are distorted even in their middles (an atom's neighbours lie up to 0.19 Å from their places), so the two boundaries interact. ", "Its other forms may differ from it only in their grains' thickness.", "In r²SCAN the cleaved cell is spin-polarised."]}, "run_times": ["search for the boundary's low forms, on the learned potential NEP89 (in LAMMPS) and the learned potential PET-MAD, 2 runs: 596 to 818 s each on 16 vCPUs (Intel Xeon).", "r²SCAN relaxation of the bulk, in our DFT code (1 atoms): 16 s on 16 vCPUs (AMD EPYC).", "r²SCAN relaxation of one form of the boundary, with single points of it and of the perfect crystal, in our DFT code, 3 runs (86 to 92 atoms): 640 to 2,080 s each on 16 vCPUs (AMD EPYC 9R45, Intel Xeon).", "r²SCAN relaxation of one form of the boundary, with single points of it and of the perfect crystal, in our DFT code (176 atoms): 1,174 s on 32 vCPUs (AMD EPYC).", "r²SCAN single points of the bicrystal and the perfect crystal, in our DFT code, 3 runs (86 to 176 atoms): 95 to 197 s each on one H100.", "search for the weakest cut, on the learned potential PET-MAD (86 atoms): 91 s on 16 vCPUs (AMD EPYC).", "r²SCAN relaxation and single point of the cleaved cell, in our DFT code, 3 runs (51 to 86 atoms): 96 to 201 s each on one H100.", "PBEsol relaxation of the bulk, in our DFT code (1 atoms): 15 s on 16 vCPUs (AMD EPYC).", "PBEsol single points of the bicrystal and the perfect crystal, in our DFT code (86 atoms): 57 s on one H100.", "PBEsol single point of the cleaved cell, in our DFT code (86 atoms): 34 s on one H100.", "RPBE relaxation of the bulk, in our DFT code (1 atoms): 19 s on 16 vCPUs (AMD EPYC).", "RPBE single points of the bicrystal and the perfect crystal, in our DFT code (86 atoms): 56 s on one H100.", "RPBE single point of the cleaved cell, in our DFT code (86 atoms): 38 s on one H100.", "search for the perfect crystal's weakest flat cut, on the learned potential PET-MAD (51 atoms): 18 s on 8 vCPUs (AMD EPYC)."]}